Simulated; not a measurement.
{"formula": "FrMgSbTe3", "space_group": "P2_1/m", "property": "relaxed structure and formation energy", "method": {"name": "r²SCAN+rVV10", "program": "dft", "known_error": "On compounds with a large volume per atom in our tests, it missed measured formation enthalpies by 0.06 eV per atom and volumes by 1.7% on average."}, "notes": ["A learned potential took the relaxation's first steps, and DFT finished it. No distortion of lower symmetry was looked for, except any that an order of spins or orbitals brings, so the crystal may be unstable against one.", "The values with spin–orbit coupling rest on a further run, with no atom moved. All the others leave it out.", "The hull is built from a list of measured and predicted phases of these elements, in the same method. Most of those were relaxed by a learned potential and then loosely by DFT, which in a few left the potential's cell as it was.", "A label such as Te1 counts that element's sites, in the structure's order.", "Our list of phases has no other structure of this formula, so none was compared.", "Nearly all the compounds of Fr from which the hull is built are copies of like elements' compounds, so a missing competing phase is likelier than usual.", "Francium has no stable isotope, so this crystal is radioactive.", "The gap in r²SCAN+rVV10 is typically 20 to 30% too narrow, by our tests.", "With spin–orbit coupling a gap in r²SCAN+rVV10 is usually too narrow, so it needn't be nearer the real one than the gap without."], "structure": {"cell": {"a": 10.221, "b": 4.522, "c": 11.079, "beta": 111.22}, "sites": [["Fr", "2e", 0.2195, 0.25, 0.2542], ["Mg", "2e", 0.0867, 0.25, 0.616], ["Sb", "2e", 0.6698, 0.25, 0.1205], ["Te", "2e", 0.1238, 0.25, 0.8786], ["Te", "2e", 0.5262, 0.25, 0.8467], ["Te", "2e", 0.7968, 0.25, 0.4566]], "relaxed_in": "r²SCAN+rVV10", "before_relaxation": {"source": "a guess, made by putting other elements into another crystal's structure, with its cell estimated from like compounds, by learned potentials and a fit to DFT's volumes", "space_group": "P2_1/m", "cell": {"a": 10.491, "b": 4.603, "c": 11.232, "beta": 110.54}, "sites": [["Fr", "2e", 0.2068, 0.25, 0.2469], ["Mg", "2e", 0.0911, 0.25, 0.6134], ["Sb", "2e", 0.6646, 0.25, 0.1196], ["Te", "2e", 0.1336, 0.25, 0.8769], ["Te", "2e", 0.5351, 0.25, 0.8497], ["Te", "2e", 0.8046, 0.25, 0.4693]]}}, "values": {"formation_energy_eV_per_atom": -0.757, "energy_above_hull_meV_per_atom": 17, "band_gap_eV": 1.25, "gap_is_direct": false, "least_direct_gap_eV": 1.53, "density_g_per_cm3": 5.23, "volume_Å3_per_atom": 39.78, "magnetic_order": "none", "formation_energy_with_spin_orbit_eV_per_atom": -0.749, "band_gap_with_spin_orbit_eV": 1.11, "least_direct_gap_with_spin_orbit_eV": 1.33, "dimensions_of_bonding": 3, "is_polar": false, "nearest_neighbours_Å": {"Mg–Te": 2.79, "Sb–Te": 2.85, "Fr–Te": 3.9}, "neighbours": {"Fr": "7 Te at 3.90 to 3.98 Å", "Mg": "4 Te (1 at 2.79, 2 at 2.81 and 1 at 2.85 Å) [MgTe₄ tetrahedron, angles 106 to 113°]", "Sb": "6 Te at 2.85 to 3.47 Å", "Te1": "1 Mg at 2.79 Å, 2 Sb at 3.09 Å and 3 Fr (1 at 3.92 and 2 at 3.98 Å)", "Te2": "3 Sb (1 at 2.85 and 2 at 3.13 Å) and 2 Fr at 3.90 Å", "Te3": "3 Mg (2 at 2.81 and 1 at 2.85 Å), 1 Sb at 3.47 Å and 2 Fr at 3.97 Å"}, "shortest_distances_of_other_pairs_Å": {"Mg–Mg": 3.4, "Mg–Sb": 3.82}, "lowest_mixture_of_other_formulas": [{"formula": "Fr2Mg3Te4", "space_group": "Ibam", "share_of_atoms": 0.5, "formation_energy_eV_per_atom": -1.203, "structure_is_by_analogy": true}, {"formula": "Sb2Te3", "space_group": "R-3m", "share_of_atoms": 0.278, "formation_energy_eV_per_atom": -0.128, "structure_is_from": "the Materials Project"}, {"formula": "FrSbTe2", "space_group": "P2_1/c", "share_of_atoms": 0.222, "formation_energy_eV_per_atom": -0.616, "structure_is_by_analogy": true}], "energy_above_that_mixture_meV_per_atom": 17}, "notes_on_the_results": {"notes": ["Through its 4 Te, Mg shares edges with 2 Mg and 2 Sb, and corners with 2 Mg (Mg–Te–Mg 107°) and 1 Sb. Through its 6 Te, Sb shares edges with 2 Mg and 4 Sb, and a corner with 1 Mg. That count leaves out Fr.", "The formation energy is relative to bcc Fr (a calculated form, as the solid has never been made), hcp Mg, rhombohedral Sb and trigonal Te.", "The relaxed crystal is itself among the listed phases, one built by analogy with a form of CsMgSbTe₃.", "No moments survive from a start with parallel spins.", "The band gap is indirect, from a point near k = (0.01, 0.2, 0.32) to the zone-boundary point k = (0.5, 0, 0). The least direct gap lies at the zone-boundary point k = (0.5, 0, 0). Here k is in the reciprocal axes of the conventional cell."]}, "run_times": {"relaxation_and_ground_state": ["The learned potential PET-MAD, first guess at the structure, which DFT may not use (12 atoms): 12 s on 4 vCPUs (AMD EPYC).", "r²SCAN+rVV10 single point, 2 runs (12 atoms): 52 s (16 k-points) and 2.6 min (24 k-points, spin-polarised) on 4 vCPUs (Intel Xeon).", "r²SCAN+rVV10 relaxation, 2 runs (12 atoms): 66 s (80 k-points, 2 steps) and 4.7 min (24 k-points, 11 steps) on 16 vCPUs (Intel Xeon).", "r²SCAN+rVV10 single point with band energies, 2 runs (12 atoms, 24 k-points): 24 s (bands at 20 k-points) and 38 s (bands at 73 k-points) on 16 vCPUs (Intel Xeon).", "r²SCAN+rVV10+SOC single point with band energies, 2 runs (12 atoms, 16 k-points): 3.3 min (bands at 14 k-points) and 33 min (with a search for the band edges over many further k-points) on 16 vCPUs (Intel Xeon).", "Together these used 12 vCPU-hours."]}}